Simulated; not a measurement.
{"formula": "Tl3U2NpSe6", "space_group": "C2/m", "property": "Mössbauer parameters", "of": {"nucleus": "237Np"}, "method": {"name": "r²SCAN+rVV10", "program": "dft", "known_error": "In our tests its isomer shifts missed 6 measured ones by 6 mm/s on average, of a range of 92."}, "notes": ["The parameters are for atoms at rest. They are calculated with harder PAW data than usual. Velocities are for the γ ray of 59.54 keV. The coupling is eQVzz, for the ground level's tabulated quadrupole moment Q of +3886 mb (Stone, IAEA, INDC(NDS)-0833, 2021).", "The isomer shift is against NpAl₂, from the density at the nucleus by a straight line that is fitted to the measured shifts of 6 sites. So few sites, of which only one is in a metal, make the known error itself unsure. The one of Np(VI) was missed by 16 mm/s when it was left out of the fit. We haven't compared this nucleus's calculated couplings with measured ones.", "Spin–orbit coupling is left out, which can move the gradients at and beside Tl, U and Np. In our tests it moved some heavy elements' by next to nothing, and Bi's in Bi₂Se₃ by over half.", "The gradients are those of the magnetic state, whose order, uneven filling of the orbitals or slight distortion can give a site a gradient or an asymmetry that the structure's symmetry forbids.", "The remaining notes are on the crystal's structure and ground state.", "A partly filled 5f shell has several states in r²SCAN, and a calculation can end in one that is up to 0.1 eV per atom above the lowest, with another gap and another ranking of the magnetic orders.", "The ground state's moments on uranium and neptunium are the spins alone, without the orbital moments that spin–orbit coupling brings. The real moments on uranium and neptunium, and their order, may be quite different, or they may vanish.", "r²SCAN puts the filled 5f levels of uranium and neptunium too high and the empty ones too low, so the real gap may be much wider than r²SCAN's.", "The ground state's two gaps alone don't show whether spin–orbit coupling has inverted the bands.", "With spin–orbit coupling a gap in r²SCAN+rVV10 is usually too narrow, unless the bands are inverted, so it needn't be nearer the real one than the gap without.", "r²SCAN+rVV10 can choose the wrong magnetic order, or give one to a crystal that really has none."], "caution": "The crystal's structure or ground state is in some doubt; see the notes after the results.", "values": {"sites": {"Np": {"isomer_shift_mm_per_s": 24, "quadrupole_coupling_mm_per_s": null}}}, "structure": {"cell": {"a": 7.342, "b": 12.738, "c": 8.088, "beta": 107.65}, "sites": [["Tl", "2a", 0, 0, 0], ["Tl", "4g", 0, 0.3337, 0], ["U", "4h", 0, 0.1667, 0.5], ["Np", "2d", 0, 0.5, 0.5], ["Se", "4i", 0.2362, 0, 0.7118], ["Se", "8j", 0.2374, 0.3331, 0.7114]], "relaxed_in": "r²SCAN+rVV10", "starting_structure": "a calculated one from the Alexandria database"}, "ground_state": {"method": "r²SCAN+rVV10", "program": "dft", "energy_above_hull_meV_per_atom": 5, "magnetic_order": "ferromagnetic", "kind_of_order_is_decided_in_this_method": false}, "notes_on_the_results": {"notes": ["At Np the calculation gives a quadrupole coupling eQVzz of +14.24 mm/s, from Vzz = +7.28 at 64° to its shortest bond (to Se) and η = 0.21, with Vzz in 10²¹ V/m².", "No quadrupole coupling is given as a value, since the f shell may be partly filled, and this calculation can't be relied on for which of its orbitals are filled.", "No hyperfine field is given, since at Np it usually comes mostly from the 5f electrons' orbital moment, which needs spin–orbit coupling.", "The remaining notes are on the crystal's structure and ground state.", "The magnetic order is undecided, since an order that lay near or below parallel spins in rougher runs has no final run on this structure.", "The gap depends on the magnetic order: on the k-points of the final runs in r²SCAN+rVV10, an order with opposed spins at +16.3 meV per U or Np atom has a gap about 0.4 eV wider than the given order's."]}, "run_times": {"this_property": ["r²SCAN+rVV10 single point with electric field gradients, with its SCF unconverged, 2 runs (24 atoms, 72 k-points, spin-polarised, 800 eV cutoff): 71 min to 2.0 h each on 32 vCPUs (Intel Xeon).", "r²SCAN+rVV10 single point with electric field gradients (24 atoms, 72 k-points, spin-polarised, 800 eV cutoff): 3.2 h on 32 vCPUs (Intel Xeon).", "Together these used 203 vCPU-hours."]}}